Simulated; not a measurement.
{"material": "amorphous Al₀.₆La₀.₄O₁.₅ on 4H-SiC", "family": "amorphous insulators on GaN and silicon carbide", "design": {"channel": "4H-SiC", "host": "Al", "guest": "La", "share": 0.4, "nitrogen": 0}, "what": "one cell of amorphous Al₀.₆La₀.₄O₁.₅", "formula": "Al25La17O63", "method": "Quenched from the melt with the learned potential PET-MAD, which also gave the vibrations, and relaxed with its cell in r²SCAN (our DFT code). The gap with vibrations is from one snapshot, so its difference from the gap at rest is noisy. A gap is at Γ. It passes over one filled level for every 20 anions, and up to as many empty ones that are spread over fewer than ten atoms. The optical permittivity is from r²SCAN in VASP.", "check_against_measurements": {"summary": "Barriers for holes were compared with 18 photoemission values from three groups, mostly of simple oxides on GaN. A change of insulator within one group's values was 0.63 eV off, against 1.03 eV for predicting no change, but among the metal oxides alone it was hardly better than predicting no change. Barriers for electrons failed the same check (1.6 eV off, no better than no change), and oxynitrides, the interface's own dipole and the other properties are unchecked.", "properties": {"barrier for holes": {"bar": "missed, with an error in a change of 0.63 eV, where 0.5 was allowed and predicting no change gives 1.03", "least_change_taken_as_resolved": "0.65 eV"}}, "failed": {"barrier for electrons": "an error in a change of 1.63 eV, against a bar of 0.50 and 1.60 for predicting no change"}}, "known_limit": "Against 12 measured cases on GaN and SiC, ten of this method's conduction edges were within about 0.8 eV, as often high as low. MgO's was about 3 eV too low, and that of an oxide of Al and Ti 1.5 eV too high. So a change in the barrier for electrons between insulators was no better than predicting none.", "caveats": ["By our own rule, a cell is partly crystallised if its cations' strongest Bragg peak is over half a perfect crystal's. Glassy ones have 0.15 to 0.4 of it, and some lie between.", "The hybrid's gaps of these glasses can miss those of real films by about 2 eV either way. Silica's is 9.9 eV against a measured 8.9 (Afanas'ev and Stesmans, 2000), and MgO's barriers on GaN are 2.3 eV for holes and 0.1 for electrons, against a measured 1.2 and 2.8 (Supardan and colleagues, 2019)."], "quench_ps": 13.8, "partly_crystallised": false, "density_g_cm3": 4.427, "optical_permittivity_zz": 3.256, "gap_ev": {"r2scan": 4.147, "hse06": 5.227, "dielectric_dependent_pbe0": 6.494, "dielectric_dependent_pbe0_with_vibrations": 6.252}, "cations": {"Al": {"anions_around": 4.04, "median_bond_angstrom": 1.766}, "La": {"anions_around": 6.706, "median_bond_angstrom": 2.519}}, "largest_force_left_ev_angstrom": 0.021, "structure_from_learned_potential": {"lattice_angstrom": [[11.494, 0.0, 0.0], [0.0, 11.494, 0.0], [0.0, 0.0, 11.494]], "sites_fractional": [["O", 0.7636, 0.1242, 0.1114], ["La", 0.0395, 0.9985, 0.2221], ["O", 0.217, 0.1978, 0.5085], ["O", 0.2101, 0.0225, 0.6659], ["O", 0.2039, 0.145, 0.1493], ["O", 0.9828, 0.1749, 0.0742], ["Al", 0.8159, 0.5455, 0.9999], ["Al", 0.5627, 0.5602, 0.0014], ["Al", 0.6281, 0.078, 0.5259], ["Al", 0.2089, 0.9558, 0.9389], ["Al", 0.1649, 0.8833, 0.7049], ["Al", 0.8448, 0.2031, 0.4358], ["Al", 0.166, 0.3419, 0.5004], ["O", 0.0793, 0.3493, 0.6313], ["O", 0.3138, 0.7567, 0.2399], ["O", 0.5869, 0.0674, 0.903], ["Al", 0.9855, 0.7343, 0.5944], ["O", 0.5427, 0.6561, 0.887], ["O", 0.6876, 0.832, 0.1201], ["La", 0.1113, 0.6841, 0.1168], ["O", 0.2904, 0.4054, 0.7849], ["O", 0.1975, 0.8944, 0.0815], ["La", 0.6499, 0.2647, 0.993], ["Al", 0.6995, 0.6986, 0.1909], ["O", 0.7119, 0.1335, 0.4148], ["O", 0.8962, 0.1743, 0.5772], ["O", 0.4114, 0.2088, 0.3017], ["O", 0.0892, 0.3818, 0.3744], ["O", 0.3965, 0.0055, 0.2112], ["La", 0.222, 0.2192, 0.7434], ["La", 0.336, 0.4133, 0.9809], ["Al", 0.8935, 0.5558, 0.7665], ["O", 0.4241, 0.1987, 0.0392], ["La", 0.8707, 0.3085, 0.1923], ["O", 0.6745, 0.2126, 0.7404], ["O", 0.0355, 0.7922, 0.2809], ["O", 0.0451, 0.8713, 0.6068], ["O", 0.3623, 0.9758, 0.9231], ["Al", 0.3543, 0.1501, 0.1712], ["O", 0.2805, 0.4378, 0.5302], ["La", 0.1832, 0.5462, 0.7187], ["O", 0.4979, 0.8338, 0.6977], ["La", 0.6143, 0.5639, 0.7235], ["Al", 0.441, 0.6923, 0.1829], ["O", 0.7756, 0.5885, 0.8565], ["La", 0.0619, 0.0588, 0.5167], ["O", 0.8319, 0.4793, 0.6498], ["Al", 0.8754, 0.0834, 0.0127], ["O", 0.8272, 0.3937, 0.0065], ["O", 0.1779, 0.5532, 0.9631], ["Al", 0.5313, 0.2446, 0.6898], ["O", 0.423, 0.1999, 0.793], ["O", 0.5208, 0.3905, 0.6482], ["La", 0.9042, 0.8152, 0.901], ["O", 0.8175, 0.6601, 0.2767], ["O", 0.6909, 0.5889, 0.0813], ["O", 0.8336, 0.1237, 0.8704], ["O", 0.8879, 0.727, 0.4823], ["O", 0.564, 0.9506, 0.4614], ["O", 0.0436, 0.4352, 0.1325], ["Al", 0.7076, 0.0554, 0.7954], ["O", 0.9917, 0.4632, 0.8368], ["O", 0.5635, 0.6911, 0.2807], ["O", 0.0794, 0.6204, 0.5463], ["O", 0.631, 0.7185, 0.5449], ["O", 0.1438, 0.3176, 0.9503], ["Al", 0.533, 0.6727, 0.4345], ["Al", 0.3351, 0.8838, 0.1482], ["Al", 0.0634, 0.448, 0.9758], ["La", 0.4854, 0.391, 0.2749], ["O", 0.1579, 0.0965, 0.9104], ["O", 0.2905, 0.3923, 0.1888], ["Al", 0.1258, 0.1888, 0.0268], ["La", 0.1997, 0.7425, 0.4129], ["O", 0.8427, 0.9194, 0.315], ["Al", 0.8919, 0.7784, 0.3387], ["O", 0.249, 0.7643, 0.6623], ["Al", 0.4201, 0.4728, 0.5675], ["O", 0.9393, 0.9488, 0.0424], ["O", 0.1853, 0.9623, 0.3861], ["O", 0.6428, 0.3348, 0.1767], ["Al", 0.4387, 0.1069, 0.9131], ["La", 0.6788, 0.9914, 0.2473], ["O", 0.5485, 0.4284, 0.9285], ["Al", 0.1555, 0.4373, 0.2457], ["O", 0.5015, 0.5219, 0.4445], ["O", 0.9531, 0.1453, 0.3419], ["O", 0.4536, 0.5582, 0.1115], ["O", 0.4446, 0.8019, 0.0782], ["O", 0.1584, 0.5863, 0.2811], ["O", 0.5067, 0.1609, 0.5638], ["La", 0.5551, 0.8533, 0.918], ["O", 0.9557, 0.6889, 0.7353], ["O", 0.1251, 0.8628, 0.8508], ["O", 0.9346, 0.6396, 0.02], ["Al", 0.6024, 0.8653, 0.5888], ["La", 0.8855, 0.2885, 0.7327], ["Al", 0.3943, 0.7434, 0.6322], ["O", 0.4039, 0.7481, 0.4774], ["O", 0.8303, 0.3492, 0.3925], ["O", 0.7414, 0.9055, 0.8442], ["La", 0.9229, 0.5118, 0.452], ["O", 0.6798, 0.9937, 0.6459], ["O", 0.4133, 0.595, 0.6632], ["La", 0.3634, 0.0635, 0.4344]]}, "structure_after_r2scan": {"lattice_angstrom": [[11.579, -0.129, 0.259], [-0.129, 11.7, 0.069], [0.259, 0.069, 11.205]], "sites_fractional": [["O", 0.7578, 0.1196, 0.1098], ["La", 0.0394, 0.9974, 0.2207], ["O", 0.2138, 0.196, 0.5178], ["O", 0.2263, 0.0114, 0.6571], ["O", 0.1981, 0.1479, 0.1489], ["O", 0.9785, 0.1742, 0.073], ["Al", 0.818, 0.5288, 0.0084], ["Al", 0.5742, 0.5647, 0.9953], ["Al", 0.6281, 0.0844, 0.5153], ["Al", 0.2079, 0.9592, 0.9392], ["Al", 0.1739, 0.8753, 0.7047], ["Al", 0.8558, 0.1966, 0.4438], ["Al", 0.1722, 0.3398, 0.5033], ["O", 0.0887, 0.3486, 0.6428], ["O", 0.3103, 0.7529, 0.2304], ["O", 0.5836, 0.0715, 0.9026], ["Al", 0.9824, 0.7324, 0.606], ["O", 0.5646, 0.6654, 0.8805], ["O", 0.7178, 0.8125, 0.1048], ["La", 0.1101, 0.6888, 0.1087], ["O", 0.2991, 0.4053, 0.7761], ["O", 0.1992, 0.8974, 0.0863], ["La", 0.6442, 0.2651, 0.9932], ["Al", 0.7075, 0.6877, 0.1914], ["O", 0.7244, 0.1338, 0.4046], ["O", 0.8994, 0.1676, 0.5883], ["O", 0.3914, 0.2155, 0.3071], ["O", 0.0953, 0.3814, 0.382], ["O", 0.3867, 0.0115, 0.2184], ["La", 0.2289, 0.2186, 0.7417], ["La", 0.3418, 0.4176, 0.9759], ["Al", 0.895, 0.5574, 0.7729], ["O", 0.4209, 0.2031, 0.0407], ["La", 0.8548, 0.2939, 0.1981], ["O", 0.6762, 0.2172, 0.7369], ["O", 0.0298, 0.7956, 0.2763], ["O", 0.0557, 0.8625, 0.6079], ["O", 0.3604, 0.9829, 0.9229], ["Al", 0.3457, 0.1517, 0.1756], ["O", 0.2936, 0.43, 0.521], ["La", 0.1825, 0.5404, 0.7224], ["O", 0.4831, 0.8424, 0.6854], ["La", 0.6272, 0.563, 0.7129], ["Al", 0.4463, 0.7028, 0.1763], ["O", 0.7709, 0.5664, 0.8656], ["La", 0.0619, 0.0519, 0.528], ["O", 0.8398, 0.4857, 0.6496], ["Al", 0.8741, 0.0857, 0.0075], ["O", 0.8248, 0.3798, 0.0106], ["O", 0.1802, 0.55, 0.9611], ["Al", 0.5379, 0.2498, 0.6852], ["O", 0.4265, 0.2048, 0.7924], ["O", 0.5298, 0.3945, 0.6463], ["La", 0.8634, 0.8076, 0.9312], ["O", 0.8154, 0.6548, 0.2872], ["O", 0.6922, 0.5732, 0.0914], ["O", 0.8318, 0.128, 0.8648], ["O", 0.8927, 0.7271, 0.4895], ["O", 0.5618, 0.9597, 0.4505], ["O", 0.0368, 0.4238, 0.1374], ["Al", 0.7068, 0.0624, 0.7901], ["O", 0.9934, 0.4684, 0.8418], ["O", 0.5668, 0.701, 0.274], ["O", 0.0734, 0.6179, 0.5576], ["O", 0.6263, 0.7304, 0.5372], ["O", 0.1453, 0.3183, 0.9463], ["Al", 0.5331, 0.6746, 0.4297], ["Al", 0.3353, 0.8894, 0.151], ["Al", 0.0657, 0.4443, 0.9797], ["La", 0.4732, 0.3928, 0.2793], ["O", 0.1571, 0.0969, 0.9101], ["O", 0.286, 0.4075, 0.1853], ["Al", 0.123, 0.1915, 0.0263], ["La", 0.1921, 0.7477, 0.4128], ["O", 0.8321, 0.9104, 0.3175], ["Al", 0.8875, 0.7763, 0.3431], ["O", 0.2475, 0.7523, 0.6601], ["Al", 0.4248, 0.4728, 0.5727], ["O", 0.9351, 0.9538, 0.0367], ["O", 0.1818, 0.9595, 0.3867], ["O", 0.6319, 0.3268, 0.1831], ["Al", 0.4382, 0.1118, 0.9142], ["La", 0.6775, 0.9734, 0.2391], ["O", 0.5526, 0.4333, 0.9264], ["Al", 0.1485, 0.441, 0.2451], ["O", 0.5097, 0.5256, 0.4437], ["O", 0.9638, 0.1337, 0.3516], ["O", 0.4556, 0.5739, 0.1008], ["O", 0.4617, 0.8262, 0.0861], ["O", 0.13, 0.5877, 0.2834], ["O", 0.5113, 0.1687, 0.557], ["La", 0.5388, 0.8604, 0.8933], ["O", 0.9381, 0.6982, 0.7512], ["O", 0.1376, 0.8582, 0.8558], ["O", 0.932, 0.627, 0.0293], ["Al", 0.597, 0.8738, 0.5789], ["La", 0.8876, 0.2961, 0.7329], ["Al", 0.3925, 0.7379, 0.6256], ["O", 0.4006, 0.7423, 0.4672], ["O", 0.8469, 0.3425, 0.4033], ["O", 0.7317, 0.9138, 0.8404], ["La", 0.935, 0.5167, 0.4385], ["O", 0.671, 1.0, 0.6397], ["O", 0.42, 0.5958, 0.6645], ["La", 0.3582, 0.063, 0.444]]}, "run_times": ["r²SCAN and HSE06 on the channel's crystal in our DFT code (8 atoms): 8 s on 16 vCPUs (Intel Xeon).", "melt, quench and vibrations of the glass with PET-MAD, 6 runs (105 atoms): 1,071 to 1,302 s each on 4 vCPUs (Intel Xeon).", "r²SCAN relaxation of the glass in our DFT code, 6 runs (105 atoms): 210 to 512 s each on 16 vCPUs (AMD EPYC, Intel Xeon).", "levels of the glass in our DFT code, once with HSE06 and twice with dielectric-dependent PBE0, 6 runs (105 atoms): 208 to 375 s each on 16 vCPUs (AMD EPYC).", "melt and quench of the insulator on the channel with PET-MAD, 10 runs (280 atoms): 1,265 to 1,733 s each on 16 vCPUs (AMD EPYC).", "r²SCAN relaxation of the stack in our DFT code, 10 runs (376 atoms): 306 to 637 s each on 16 vCPUs (Intel Xeon)."]}